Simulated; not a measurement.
{"formula": "Zr3Pd12Ag", "space_group": "P4/mmm", "property": "optical response and colour of a metal", "method": {"name": "r²SCAN", "program": "dft", "known_error": "In our tests on 21 metals, its reflectance near 633 nm missed the measured one by 4 percentage points in the median, but by 19 to 28 in copper, TiN and AuAl₂, and in an earlier test by 38 in VN."}, "notes": ["The spectrum is that of independent particles, without local fields or spin–orbit coupling. The free electrons' damping isn't calculated, but taken as 0.1 eV. The transitions between bands are smeared by 0.1 eV, and their lifetimes, which would smooth peaks and dips, are left out.", "A reflectance is a flat surface's at normal incidence, and the colour is that of its mirror reflection in daylight. They and ε are means over polarisations. The film is free-standing and has that mean ε, and the sunlight is AM1.5G. The sphere is far smaller than the wavelength, and a value for a range is a mean over photon energy.", "The lowest plasmon is taken as the first energy at which ε₁ rises through zero with an ε₂ under 2, or under 5 if that zero is sharp. The strongest peak of energy loss can lie far higher. Over 8 eV ε₁ often grazes zero, so the plasmon can be many eV wide, and another zero could have counted. Its energy hasn't been tested against measurement."], "values": {"unscreened_plasma_energy_of_free_electrons_eV": 3.67, "least_unscreened_plasma_energy_over_polarisations_eV": 2.69, "polarisation_of_plasmon_and_onset": "across c", "lowest_plasmon_eV": 8.94, "interband_onset_eV": null, "reflectance_percent": {"450 nm": 62, "550 nm": 63, "633 nm": 60, "650 nm": 59}, "permittivity_at_633_nm": {"ε1": 21, "ε2": 40}, "interband_ε2": {"0.5 eV": 28, "0.75 eV": 27, "1 eV": 13, "1.25 eV": 9.5, "1.5 eV": 17, "2 eV": 41, "3 eV": 17, "5 eV": 7.9}, "colour_CIELAB": {"L*": 84, "a*": -4, "b*": 1, "C*": 4}, "sunlight_absorbed_by_an_opaque_piece_percent": 44, "daylight_through_a_10_nm_film_percent": 9, "width_of_hyperbolic_range_eV": 0.0, "absorption_of_a_small_sphere_in_water_um2_per_um3": {"400 to 700 nm": 9.4, "700 to 1350 nm": 3.2}, "mean_interband_ε2_from_800_to_2500_nm": 18}, "structure": {"cell": {"a": 3.988, "c": 15.995}, "sites": [["Zr", "1a", 0, 0, 0], ["Zr", "2g", 0, 0, 0.255], ["Pd", "1c", 0.5, 0.5, 0], ["Pd", "1d", 0.5, 0.5, 0.5], ["Pd", "2h", 0.5, 0.5, 0.248], ["Pd", "4i", 0, 0.5, 0.1241], ["Pd", "4i", 0, 0.5, 0.3723], ["Ag", "1b", 0, 0, 0.5]], "relaxed_in": "r²SCAN", "starting_structure": "a guess, made by putting other elements into another crystal's structure, and relaxing or resizing it with learned potentials"}, "ground_state": {"method": "r²SCAN", "program": "dft", "energy_above_hull_meV_per_atom": 0, "magnetic_order": "none"}, "notes_on_the_results": {"notes": ["The free electrons' plasma energy is 3.67 eV (4.1 across c and 2.7 along c). The plasmon is given for light polarised across c, where the crystal conducts best. That polarisation's ε₁ first rises through zero at 0.95 eV, but with an ε₂ of 19 that is too damped to count as a plasmon. The lowest zero that is sharp, or has little loss, is the plasmon at 8.94 eV.", "Up to 8 eV, the mean ε₂ of the transitions between bands has a local peak of 41 at 2.2 eV. For light polarised across c, the ε₂ of the transitions between bands is already over 1 at 0.3 eV, the lowest energy that is looked at, so no onset is given. A clear window, in which it stays under 1 just above the plasmon, is looked for only where the plasmon lies under 5 eV.", "Between 0.5 and 5 eV, a small sphere of it in water absorbs with its most prominent peak at 1.00 eV, where its cross-section for each volume is 5.9 μm² per μm³ and ε is 1.5 + 15i for the polarisation that absorbs most. By 5 eV that cross-section has risen further, to 66. The sphere's plasmon needs ε₁ near −3.5 and a small ε₂.", "From 0.35 eV to 0.68 eV, ε₁ is negative for one polarisation and positive for another. But to count as hyperbolic it has to be larger in size than ε₂ in both, and no such range is 0.05 eV wide. Within that stretch it comes nearest at 0.52 eV, where ε is −33 + 32i across c and 28 + 50i along c."]}, "run_times": {"this_property": ["r²SCAN single point with independent-particle optics (16 atoms, 256 k-points, 128-point k-mesh for the optics, 289 bands, k·p interpolation between the k-points): 9.3 min on 4 vCPUs (Intel Xeon)."]}}